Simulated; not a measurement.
{"film": "amorphous In–Ga–Zn oxide (In:Ga:Zn = 2:1:1)", "defect": "one added H", "series": "Added H atoms in amorphous In–Ga–Zn oxide (In:Ga:Zn = 2:1:1), from site to site", "method": "Plane-wave PAW DFT in our DFT code, at the one k-point (¼, ¼, ¼) and at the film's own fixed lattice. r²SCAN found the structures, with the middle of a smooth cutoff at 330 eV in the searches and then at 540 eV. HSE06, DD-PBE0 and HISS are single points at those structures, at 510 eV. DD-PBE0 has 1/ε∞ = 0.267 of exact exchange, by the film's calculated ε∞, and HISS is a double range-separated hybrid. An even number of electrons was relaxed without spin, and then tested for a lower magnetic state in r²SCAN, but in the hybrids only at saddles with a narrow gap. \"HSE06, relaxed\" is no single point, but has each structure converged again in HSE06. At each charge DFT relaxed starting structures about the site, and for a full shell that stayed there a learned potential proposed more. The lowest form at the site was taken, which needn't be the lowest in the cell. Where hops were searched, it then settled, step by step, into any lower minimum that it reaches with its electrons kept, either over less than 0.2 eV or, if that minimum is no hop away, by a way no higher than its lowest hop. Values are for the settled form unless they say otherwise. H was searched throughout one sphere, of radius 3.5 Å about an O, so its forms lie at different places. At +1 it's a hydroxyl. At −1 it was searched as H⁻ on metal, and separately as a hydroxyl beside two electrons that metals trap within 4.2 Å of the H, and a level takes the lower of those in each method unless it says otherwise. That second search mostly began by drawing two metals together as the O between them made way. It had no learned potential, hops or settling, so how fast its form arises is unknown, and charge 0 wasn't started from it. A hop moves an O or H by over 1.5 Å to another site, or changes what an H is bonded to. It keeps any trapped electrons at every minimum and saddle on its way, and in r²SCAN has a barrier back of at least 0.15 eV. Its barrier is r²SCAN's highest saddle over the start, with no zero-point energy or correction for images. Where it has several, those within 0.1 eV of that one were tested too, and some lower ones, as where its prefactor is large. Its rate adds the waiting time over any of them that lengthens the wait by a quarter or more in some method. An untested one may still be the slowest. A rate is along that one way, and counts no time in any minimum but the start. A hop's end may fall further. A single hop may be undone, so these aren't the activation energies of diffusion. Climbing-image nudged elastic bands (NEBs) ran towards the likeliest neighbouring minima. A saddle was sought at each hump, and any that converged was relaxed down both sides, until saddles, or NEBs with no hump, joined the two ends, or a few rounds had run. The lowest hops found are given, with each sort of end in turn. Rates are from harmonic transition-state theory with quantum modes and no thermal expansion, times Skodje and Truhlar's tunnelling factor for a parabolic barrier. A prefactor is one saddle's rate divided by exp(−barrier/kT), so it includes the zero-point energy, which the barrier leaves out. Every method's rate has r²SCAN's prefactor, in which any other mode within 15 cm⁻¹ of zero counts as 15. The modes are the whole cell's, at the lower cutoff. Structures and charges are r²SCAN's. In, Ga and Zn count as bonded to O within 2.65, 2.35 and 2.5 Å, and to H within 2.45, 2.2 and 2.25. A bond to O is broken or made if it passes that by 0.15 Å on both sides. Coordinates are in Å from the O, the vacant site, the H or the middle of two H.", "film's_making": "The film is modelled by 8 cubic, periodic and stoichiometric cells of 171 atoms, with no surface and no hydrogen of their own. A learned potential cooled each from a melt, at 10 K/ps from 1,900 to 700 K, at no pressure. r²SCAN relaxed the cells to zero pressure, though a cube keeps a shear stress of about 1 GPa, and aged them: it put a vacancy (neutral, and +2) or a proton at each O, or a hydride beside each metal atom, relaxed, undid that and relaxed again, and kept any form that was over 0.04 eV lower with no O–O or metal–metal bond. A wider search can still find lower ones. A sputtered or ALD film isn't made so, and its structure may differ.", "known_errors": "At 34 sites r²SCAN's search was repeated with twice the effort and another seed. Of their 50 lowest barriers, 37 stayed within 0.05 eV. The rest moved by a median of 24%, and three several-fold, mostly as the defect began in another form. At the full cutoff and with opposite finite differences, 12 hops' r²SCAN prefactors moved by 0.08 of a decade (root mean square; 20%), but the harmonic approximation itself wasn't tested. Converged again in cells eight times as large, in r²SCAN at the lower cutoff, 61 barriers moved by 0.10 eV (root mean square; 12% of their mean), and most where the defect rearranges the film widely. Nine more had saddles whose filled level lay over r²SCAN's conduction edge or within 0.3 eV of it, and at least four of those ionised. Even with their electrons kept at the defect, the nine fell by 25% on average (17% in HSE06 at those structures), and two by over 75%. At the same structures, 31 r²SCAN barriers differed in VASP by 0.05 eV (root mean square; 6%). Against the RPA at the same structures, 36 barriers of defects with H were on average 12% lower in r²SCAN, and 7 to 8% in HSE06 and DD-PBE0, while HISS's scattered by 12%. For 24 of bare vacancies, the root mean square difference was 5% in HSE06 and DD-PBE0, 10% in r²SCAN and 14% in HISS. ", "lab_check": "We found no measurement of single hops in a film, or of H⁻'s, so only H⁺'s long-range diffusion was tested. For H⁺ in crystalline In₂O₃, HSE06's diffusivity at 450 °C was 6 times the measured one, within our bar of 30 times, but its activation energy was 44% (0.21 eV) too high, which misses our bar of 25%. In amorphous InGaZnO₄, HSE06's diffusivity (a geometric mean of eight cells) was off from four measured ones by a factor of 12 (from the logarithms' root mean square), within the bar of 30, being about 12 times too low at 100 °C and 19 times too high at 400. Its activation energy was 54% (0.44 eV) over the slope through those four, which misses the bar of 25%, and the other methods' were 46 to 68% over. The search was widened after the first comparison, in which HSE06 had a factor of 14 and 61%. The four are from one study, by way of a later paper's figure, of films rich in H whose ratio we took to be 1:1:1, and don't lie on one line: deuterium's slope up to 200 °C is 0.89 eV, and H's from 300 °C is 1.29. In crystalline ZnO, where we set no bar as measured slopes disagree, HSE06's diffusivity at 300 °C was about 85 times two measured ones, which traps may lower. Models of films' anneals and transistors' drift that were built on like calculations have missed their tests against measurements.", "cell": {"atoms": "In36 Ga18 Zn18 O99", "side_Å": 13.0, "film's_density_g/cm³": 6.1}, "site": "cell 3, site 80, an O that was chosen at random, apart from its cell's others", "charges": [{"charge": "+1", "start": {"hydrogen_is": "a hydroxyl", "hydrogen": [{"nearest_O_Å": 0.967, "next_O_Å": 2.56, "between_those_O_Å": 3.28, "nearest_O's_metals": "In at 2.17 Å (6 O), In at 2.25 Å (6 O), In at 2.29 Å (6 O)", "Bader_charge_e": 0.59}]}, "search": "16 relaxations at neighbouring places, 41 NEBs and 44 saddles", "hops": [{"hop": "the proton moves to another O", "saddles_on_the_way": 1, "H_moves_Å": [1.29], "film's_change": {"furthest_move": "O by 0.82 Å", "move_over_0.5_Å": "2 O and 1 Ga", "bonds_broken": "3 In–O and 1 Ga–O", "bonds_made": "1 Ga–O"}, "saddle": {"its_unstable_mode_moves_most": "H", "hydrogen": [{"nearest_O_Å": 1.21, "next_O_Å": 1.29, "between_those_O_Å": 2.5, "nearest_O's_metals": "In at 2.12 Å (6 O), In at 2.20 Å (6 O), In at 2.34 Å (6 O)", "Bader_charge_e": 0.62}], "atoms_within_3.5_Å_of_the_moving_H_xyz": "H 0.00 0.00 0.00; O -0.94 0.61 0.47; O 1.11 -0.52 -0.42; In 2.37 -0.53 1.28; In -1.03 2.52 -0.45; In -0.95 0.25 2.64; O -0.53 -0.35 -2.78; In 0.94 -1.82 -2.05; O 1.13 0.46 2.67; O 0.97 2.37 -1.54; Ga 0.46 1.18 -2.95; O -1.01 -1.90 2.41; In -3.27 0.61 0.27; O 2.92 1.61 0.79; O -3.14 -1.43 0.21", "imaginary_wavenumber_cm⁻¹": 1066}, "end": {"hydrogen_is": "a hydroxyl", "hydrogen": [{"nearest_O_Å": 0.989, "next_O_Å": 1.93, "between_those_O_Å": 2.91, "nearest_O's_metals": "In at 2.14 Å (5 O), In at 2.17 Å (5 O)", "Bader_charge_e": 0.62}]}, "end_over_the_start_eV": {"r²SCAN": 0.56, "HSE06": 0.52, "DD-PBE0": 0.53, "HISS": 0.55}, "barrier_eV": {"r²SCAN": 0.9, "HSE06": 0.92, "DD-PBE0": 0.94, "HISS": 1.06, "HSE06, relaxed": 0.96}, "barrier's_range_across_methods": {"eV": 0.16, "percent_of_their_mean": 17}, "zero-point_change_eV": -0.16, "rates": {"100 °C": {"prefactor_THz": 4500.0, "log10_of_the_rate_per_second": {"r²SCAN": 3.5, "HSE06": 3.3, "DD-PBE0": 3.0, "HISS": 1.3, "HSE06, relaxed": 2.7}, "range_in_decades": 2.1, "H's_rate_over_D's": 5.8}, "250 °C": {"prefactor_THz": 930.0, "log10_of_the_rate_per_second": {"r²SCAN": 6.3, "HSE06": 6.2, "DD-PBE0": 5.9, "HISS": 4.7, "HSE06, relaxed": 5.7}, "range_in_decades": 1.5, "H's_rate_over_D's": 3.4}, "400 °C": {"prefactor_THz": 430.0, "log10_of_the_rate_per_second": {"r²SCAN": 7.9, "HSE06": 7.8, "DD-PBE0": 7.6, "HISS": 6.7, "HSE06, relaxed": 7.5}, "range_in_decades": 1.2, "H's_rate_over_D's": 2.6}}, "notes": ["At the end, relaxing in HSE06 led to another structure, with a move of 0.7 Å, so that has no value."]}, {"hop": "the proton moves to another O", "saddles_on_the_way": 2, "H_moves_Å": [2.95], "film's_change": {"furthest_move": "O by 0.48 Å", "bonds_broken": "2 In–O", "bonds_made": "1 In–O"}, "saddle": {"its_unstable_mode_moves_most": "H", "hydrogen": [{"nearest_O_Å": 1.018, "next_O_Å": 1.69, "between_those_O_Å": 2.63, "nearest_O's_metals": "Ga at 1.95 Å (4 O), In at 2.15 Å (5 O), In at 2.47 Å (5 O)", "Bader_charge_e": 0.62}], "atoms_within_3.5_Å_of_the_moving_H_xyz": "H 0.00 0.00 0.00; O 0.39 0.75 -0.56; O -0.43 -1.61 0.27; In 2.14 -0.89 0.05; In -1.53 1.23 -1.39; Ga -2.21 -1.34 0.79; O -2.80 -0.10 -0.50; Ga 1.46 2.37 -0.82; O 1.55 -2.08 -1.49; Ga -0.10 -2.92 -1.13; O -2.26 -0.22 2.26; O -0.19 1.90 2.60; O -1.70 2.74 0.32", "imaginary_wavenumber_cm⁻¹": 259}, "end": {"hydrogen_is": "a hydroxyl", "hydrogen": [{"nearest_O_Å": 0.975, "next_O_Å": 1.88, "between_those_O_Å": 2.85, "nearest_O's_metals": "Ga at 1.90 Å (4 O), Ga at 2.01 Å (5 O)", "Bader_charge_e": 0.58}]}, "end_over_the_start_eV": {"r²SCAN": 0.56, "HSE06": 0.56, "DD-PBE0": 0.57, "HISS": 0.63, "HSE06, relaxed": 0.58}, "barrier_eV": {"r²SCAN": 1.37, "HSE06": 1.42, "DD-PBE0": 1.44, "HISS": 1.56, "HSE06, relaxed": 1.42}, "barrier's_range_across_methods": {"eV": 0.19, "percent_of_their_mean": 13}, "zero-point_change_eV": -0.09, "rates": {"100 °C": {"prefactor_THz": 650.0, "log10_of_the_rate_per_second": {"r²SCAN": -3.7, "HSE06": -4.3, "DD-PBE0": -4.6, "HISS": -6.3, "HSE06, relaxed": -4.4}, "range_in_decades": 2.6, "H's_rate_over_D's": 1.7}, "250 °C": {"prefactor_THz": 400.0, "log10_of_the_rate_per_second": {"r²SCAN": 1.4, "HSE06": 0.9, "DD-PBE0": 0.8, "HISS": -0.5, "HSE06, relaxed": 0.9}, "range_in_decades": 1.8, "H's_rate_over_D's": 1.6}, "400 °C": {"prefactor_THz": 300.0, "log10_of_the_rate_per_second": {"r²SCAN": 4.2, "HSE06": 3.9, "DD-PBE0": 3.7, "HISS": 2.8, "HSE06, relaxed": 3.8}, "range_in_decades": 1.4, "H's_rate_over_D's": 1.5}}}, {"hop": "the proton moves to another O", "saddles_on_the_way": 1, "H_moves_Å": [3.73], "film's_change": {"furthest_move": "Zn by 0.35 Å", "bonds_broken": "1 Zn–O"}, "saddle": {"its_unstable_mode_moves_most": "H", "hydrogen": [{"nearest_O_Å": 1.18, "next_O_Å": 1.3, "between_those_O_Å": 2.45, "nearest_O's_metals": "In at 2.13 Å (5 O), In at 2.18 Å (6 O), In at 2.36 Å (6 O)", "Bader_charge_e": 0.58}], "atoms_within_3.5_Å_of_the_moving_H_xyz": "H 0.00 0.00 0.00; O 0.56 1.04 -0.05; O -0.55 -1.12 -0.38; In -0.66 0.32 -1.94; O -0.64 0.22 2.24; In 2.21 0.23 1.03; Ga -1.87 1.15 1.23; O -2.32 0.83 -0.59; In -0.44 -1.93 1.60; O 1.65 -1.74 1.46; O 1.46 0.14 -2.71; In -2.71 -1.54 -0.78; In 0.34 3.21 -0.07", "imaginary_wavenumber_cm⁻¹": 1014}, "end": {"hydrogen_is": "a hydroxyl", "hydrogen": [{"nearest_O_Å": 1.023, "next_O_Å": 1.49, "between_those_O_Å": 2.51, "nearest_O's_metals": "In at 2.18 Å (6 O), In at 2.19 Å (5 O), In at 2.28 Å (6 O)", "Bader_charge_e": 0.6}]}, "end_over_the_start_eV": {"r²SCAN": 0.75, "HSE06": 0.71, "DD-PBE0": 0.72, "HISS": 0.75, "HSE06, relaxed": 0.68}, "barrier_eV": {"r²SCAN": 1.41, "HSE06": 1.37, "DD-PBE0": 1.38, "HISS": 1.42, "HSE06, relaxed": 1.39}, "barrier's_range_across_methods": {"eV": 0.05, "percent_of_their_mean": 3}, "zero-point_change_eV": -0.09, "rates": {"100 °C": {"prefactor_THz": 160.0, "log10_of_the_rate_per_second": {"r²SCAN": -4.8, "HSE06": -4.3, "DD-PBE0": -4.4, "HISS": -4.9, "HSE06, relaxed": -4.6}, "range_in_decades": 0.6, "H's_rate_over_D's": 4.9}, "250 °C": {"prefactor_THz": 48.0, "log10_of_the_rate_per_second": {"r²SCAN": 0.1, "HSE06": 0.5, "DD-PBE0": 0.4, "HISS": 0.0, "HSE06, relaxed": 0.3}, "range_in_decades": 0.4, "H's_rate_over_D's": 3.1}, "400 °C": {"prefactor_THz": 26.0, "log10_of_the_rate_per_second": {"r²SCAN": 2.9, "HSE06": 3.1, "DD-PBE0": 3.1, "HISS": 2.8, "HSE06, relaxed": 3.0}, "range_in_decades": 0.3, "H's_rate_over_D's": 2.4}}}]}, {"charge": "−1", "start": {"hydrogen_is": "H on metal", "hydrogen": [{"nearest_O_Å": 2.519, "its_metals": "In at 1.90 Å (5 O), In at 1.98 Å (4 O)", "Bader_charge_e": -0.41}]}, "search": "22 relaxations at neighbouring places, 15 NEBs and 20 saddles", "ionising": "It can give electrons to the conduction band, as it becomes a hydroxyl. In r²SCAN the lowest such way found has its top 0.76 eV over the start. That is only an upper bound, and has no rate, since the band lies well over its true edge at this k-point.", "hops": [{"hop": "H moves among the metals", "saddles_on_the_way": 1, "H_moves_Å": [3.4], "film's_change": {"furthest_move": "O by 0.85 Å", "move_over_0.5_Å": "3 O and 1 Zn", "bonds_broken": "1 In–O and 1 Zn–O", "bonds_made": "2 Ga–O and 1 Zn–O"}, "saddle": {"its_unstable_mode_moves_most": "H", "hydrogen": [{"nearest_O_Å": 2.216, "its_metals": "In at 1.71 Å (4 O)", "Bader_charge_e": -0.33}], "atoms_within_3.5_Å_of_the_moving_H_xyz": "H 0.00 0.00 0.00; In -0.28 -1.51 -0.75; O -0.92 0.83 1.84; O 2.22 0.16 0.79; Ga -2.35 0.30 0.79; In 0.95 0.14 2.44; O -2.36 -1.26 -0.25; O 1.66 -1.25 -1.80; O -1.00 -0.53 -2.70; O -2.72 1.18 -0.77; In 1.05 0.58 -2.99; O 1.54 -2.94 0.55; In -0.73 2.96 1.62; O 2.43 1.67 -1.80; In 2.75 2.11 0.25; In 3.16 -1.46 -0.12", "imaginary_wavenumber_cm⁻¹": 62}, "end": {"hydrogen_is": "H on metal", "hydrogen": [{"nearest_O_Å": 2.444, "its_metals": "In at 1.75 Å (4 O)", "Bader_charge_e": -0.4}]}, "end_over_the_start_eV": {"r²SCAN": -0.3, "HSE06": -0.3, "DD-PBE0": -0.3, "HISS": -0.3, "HSE06, relaxed": -0.3}, "barrier_eV": {"r²SCAN": 0.28, "HSE06": 0.26, "DD-PBE0": 0.26, "HISS": 0.23, "HSE06, relaxed": 0.24}, "barrier's_range_across_methods": {"eV": 0.05, "percent_of_their_mean": 18}, "zero-point_change_eV": -0.01, "rates": {"100 °C": {"prefactor_THz": 20.0, "log10_of_the_rate_per_second": {"r²SCAN": 9.5, "HSE06": 9.8, "DD-PBE0": 9.8, "HISS": 10.1, "HSE06, relaxed": 10.0}, "range_in_decades": 0.6, "H's_rate_over_D's": 1.0}, "250 °C": {"prefactor_THz": 23.0, "log10_of_the_rate_per_second": {"r²SCAN": 10.6, "HSE06": 10.9, "DD-PBE0": 10.9, "HISS": 11.1, "HSE06, relaxed": 11.0}, "range_in_decades": 0.4, "H's_rate_over_D's": 1.0}, "400 °C": {"prefactor_THz": 25.0, "log10_of_the_rate_per_second": {"r²SCAN": 11.3, "HSE06": 11.5, "DD-PBE0": 11.5, "HISS": 11.6, "HSE06, relaxed": 11.6}, "range_in_decades": 0.3, "H's_rate_over_D's": 1.0}}}, {"hop": "H moves among the metals", "saddles_on_the_way": 1, "H_moves_Å": [3.3], "film's_change": {"furthest_move": "In by 0.82 Å", "move_over_0.5_Å": "1 In and 1 O", "bonds_broken": "1 In–O", "bonds_made": "2 In–O"}, "saddle": {"its_unstable_mode_moves_most": "H", "hydrogen": [{"nearest_O_Å": 2.35, "its_metals": "Ga at 1.87 Å (4 O), In at 1.99 Å (5 O)", "Bader_charge_e": -0.43}], "atoms_within_3.5_Å_of_the_moving_H_xyz": "H 0.00 0.00 0.00; Ga 0.38 1.13 -1.44; In 0.94 -1.53 -0.85; O -0.41 -0.38 -2.28; O 2.25 -0.80 0.84; O -1.19 0.80 2.14; O 1.05 2.38 -0.05; O 2.09 0.40 -1.61; In -0.98 2.53 1.03; O -2.63 1.50 -0.27; In -2.39 -0.07 -2.05; O -1.54 -3.08 -0.17; In 3.21 1.30 0.09", "imaginary_wavenumber_cm⁻¹": 144}, "end": {"hydrogen_is": "H on metal", "hydrogen": [{"nearest_O_Å": 2.37, "its_metals": "Ga at 1.63 Å (4 O), In at 1.84 Å (5 O)", "Bader_charge_e": -0.43}]}, "end_over_the_start_eV": {"r²SCAN": 0.51, "HSE06": 0.48, "DD-PBE0": 0.48, "HISS": 0.42, "HSE06, relaxed": 0.47}, "barrier_eV": {"r²SCAN": 1.01, "HSE06": 1.07, "DD-PBE0": 1.09, "HISS": 1.24, "HSE06, relaxed": 1.07}, "barrier's_range_across_methods": {"eV": 0.23, "percent_of_their_mean": 21}, "zero-point_change_eV": -0.06, "rates": {"100 °C": {"prefactor_THz": 43.0, "log10_of_the_rate_per_second": {"r²SCAN": 0.0, "HSE06": -0.8, "DD-PBE0": -1.1, "HISS": -3.1, "HSE06, relaxed": -0.8}, "range_in_decades": 3.1, "H's_rate_over_D's": 1.2}, "250 °C": {"prefactor_THz": 34.0, "log10_of_the_rate_per_second": {"r²SCAN": 3.8, "HSE06": 3.2, "DD-PBE0": 3.0, "HISS": 1.6, "HSE06, relaxed": 3.3}, "range_in_decades": 2.2, "H's_rate_over_D's": 1.1}, "400 °C": {"prefactor_THz": 30.0, "log10_of_the_rate_per_second": {"r²SCAN": 5.9, "HSE06": 5.5, "DD-PBE0": 5.3, "HISS": 4.2, "HSE06, relaxed": 5.5}, "range_in_decades": 1.7, "H's_rate_over_D's": 1.1}}}]}], "note_on_the_runs": "A run of rough relaxations has up to four, with the time of all and the steps of the longest.", "run_times": ["rough r²SCAN relaxations of a search, in our DFT code, 10 runs (172 atoms): 107 to 623 s each on 8 vCPUs (AMD EPYC).", "rough r²SCAN bands, with their saddles and descents, in our DFT code, 56 runs (172 atoms): 122 to 2,949 s each on 8 vCPUs (AMD EPYC, Intel Xeon).", "r²SCAN saddle search and single point, in our DFT code, 6 runs (172 atoms): 287 to 656 s each on 8 vCPUs (AMD EPYC).", "single points in HSE06, DD-PBE0, HISS, with the search for lower states, in our DFT code, 10 runs (172 atoms): 39 to 51 s each on one H200.", "HSE06 saddle search and single point, in our DFT code, 5 runs (172 atoms): 33 to 44 s each on one H200.", "r²SCAN relaxation and single point, in our DFT code, 5 runs (172 atoms): 233 to 315 s each on 8 vCPUs (AMD EPYC, Intel Xeon).", "HSE06 relaxation and single point, in our DFT code, 5 runs (172 atoms): 24 to 32 s each on one H200.", "the whole cell's rough r²SCAN force constants, by finite differences, in our DFT code, 6 runs (172 atoms): 175 to 217 s each on one H200.", "the whole cell's rough r²SCAN force constants, by finite differences, in our DFT code (172 atoms): 204 s on one H100."]}